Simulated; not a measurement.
{"film": "Mo", "face": "Mo(110)", "precursor": "Mo(N(CH3)2)4", "co_reactants": ["O3"], "about": "A calculated cycle of thermal atomic layer deposition (ALD), in growth on one face of the film itself, so it says nothing of nucleation on another material. Its values are calculated, and use a measurement only where they say so. The precursor and the process may never have been tried, and volatility wasn't calculated. * marks an adsorbed species, (g) a gas and (s) a solid. Formulas show which atoms are joined, and no multiple bonds.", "caveat": "In rev-vdW-DF2's tests of this slab with Cl, CO and an adatom, a finer k-mesh than the energies' moved an energy of adsorption by up to 0.03 eV (1.5%), a wider cell (where the site was the same) by 0.02 eV (0.8%), and more held layers by 0.02 eV (0.9%), where the percentages are of those energies' mean size.", "series": ["Thermal ALD on Mo(110) with O3, in which the metal's precursor changes", "Thermal ALD on Mo(110) from Mo(N(CH3)2)4, in which the co-reactant changes", "Thermal ALD from Mo(N(CH3)2)4 and O3, in which the film or its face changes"], "conditions": "Mo(N(CH3)2)4 at 10 Pa for 2 s, then O3 at 100 Pa for 10 s, each followed by 5 s in vacuum.", "method": {"slab": "The slab was cut from the crystal at rev-vdW-DF2's lattice (a = 3.149 Å), and is 6.7 Å thick, with its lowest 50% of atoms held.", "dft": "Plane-wave PAW DFT in our DFT code. Each adsorbed fragment and each step was calculated alone on a slab about 11 to 14 Å wide. Learned potentials proposed poses and paths, and rev-vdW-DF2 gave the structures and the adsorbates' harmonic vibrations. r²SCAN+rVV10, optB88-vdW and RPBE are single points on those. optB88-vdW is close kin to rev-vdW-DF2, so their agreement shows little. RPBE has no dispersion, and can leave a molecule unbound on those structures, which acts as a false barrier to its landing, so its kinetics means little for bulky precursors.", "network": "The steps were listed by rule: the loss of each ligand, the scissions of small fragments, chosen transfers of H and of ligands, and the ways to volatile products. A step outside that list may be faster. A metal complex or silane that any of our cycles doses is taken only in the pose in which it lands, even where a step makes it on the face. Some have a form that is lower by 0.2 to about 2 eV, so such a step can be far too slow. A larger ligand breaks down only by the one or two routes that a rough search with the learned potential PET-MAD found easiest, and takes H in one order. That choice matters: for one Ru precursor, adding other cycles' carbon fragments cut the growth 7 to 600 times, and the precursor's own deposition thousands of times.", "rates": "Harmonic transition-state theory, on the adsorbates' own modes less a saddle's lowest, with those under 50 cm⁻¹ raised to that, and ideal gases with their full entropy. There's no tunnelling, and equivalent paths count once. Diffusion and a molecule's landing in its adsorbed state are assumed to have no barrier. An atom joins or leaves a solid, with no barrier, as a bare adatom. On a flat face a lone one usually lies well above the solid, so the last ligand may leave more easily at a real step or island. A metal atom can also do so with one of the face's O, as at a kink, and in a further run with one halogen. Either can give etching, which may or may not be real. Where DFT's layers of a compound film's own elements, or of Al or Zn, gather into islands, atoms also pass straight between those and the solids, which can speed etching as well as growth, though a step's values are a lone adatom's. Other atoms first have to leave theirs.", "simulation": "Our own mean-field rate equations, with 15 sites a nm² and nothing fitted to measurements, ran from the clean face for up to 100 cycles. Residues can go on building up for thousands, so even a growth that isn't marked as still changing may later fall, or stop. By-products never return, one with a metal, Si or B but no C or H leaves no faster than its vapour pressure in that functional allows (where it isn't also a reactant, and the calculated solids and 100 Pa of O2 can make it up; RPBE's is often many powers of ten above the others', and can give false etching), and the face keeps its structure. In a cycle, residues stay on top and block the face, and a solid that their chemical potentials favour is only noted. The precursor was also run by itself, on the steps that all its cycles on this face share, and once more with its metal's carbides, nitrides, oxides and phosphides free to grow and one atomic layer of the film within reach. Any carbon of its own can also become graphite, with no barrier, in a third such run, and in no other. In those three its own O, and its N except on a nitride, are crowded as its other fragments are. No other solid has a surface of its own, so the model can miss the growth of an oxide that ends a real window. The cycles ended sooner only where they repeated exactly, or were very slow to integrate. Any others are marked as still changing if their deposit varied by over 5% plus 0.005 atoms a nm² in the last 30, unless they swing. A swing's mean can depend on the time steps. Bare foreign adatoms that are under 1e-20 a site name no solid, unless the face also holds islands of them, or bare carbon chains.", "crowding": "A fragment's binding weakens as in DFT's layers of it, or of one with the same two or more atoms other than H, and steeply beyond the densest, which a small cell can make too sharp for a large ligand. Any other, and NH3, is raised by the layer's spreading pressure times its van der Waals footprint, and if it's volatile by at most its binding. Any attraction in DFT's layers is left out, unless single atoms gather into islands. A gas with a calculated vapour pressure counts as volatile above 1e-4 Pa, a sharp switch that can itself start or stop the growth. Only this cycle's own layers lend their curves, so another cycle on this face may crowd the same fragment differently. A molecule that may lie on top of the layer takes almost no room, so one that evaporates slowly can pile up past a layer. A metal complex's saddle is raised as its reactants are, and any other by the mean of its two sides. There are no hydrogen bonds between unlike species, so NH3 and H2O are hindered too much. In 5678 of our rev-vdW-DF2 calculations of a fragment or a saddle in a layer of another, made after this rule was chosen, the mean rise was 0.52 eV, and 0.80 eV by this rule, whose mean error was 0.50 eV (77% of the rises' mean size). 40% of those layers were of O, CO, Cl or F, and 75% on pure metals. A full layer can jam, since a step's products need their whole size in it, which can give a false lack of growth. Growth can be very sensitive to those sizes: making one residue 7% smaller cut one cycle's a hundredfold, and giving fragments that differ only in H their own sizes, in place of one, moved some onsets by over 200 K, in several functionals alike. The model also assumes that H crowds only H, that bare metal atoms crowd only each other, that a co-reactant's own O, N, halogen, Si, B, Al or Zn species crowd only each other (but for O beside a halide or oxide precursor), and that all the rest crowd each other. In DFT's layers those groups do crowd each other. The assumption stands in for a real layer's defects and for reactions on top of it, so the groups' amounts can add up to more than a real face holds. One further run has a single group. Where a layer was calculated in two cells, and its lone fragment binds more strongly in the wider one than in the narrower, that gain is left out, as is any smaller repulsion."}, "checks_against_measurements": ["This model missed our pass mark against published processes (70% of each outcome right, and temperatures within 50 K, better than guessing their median and 75% in order). So did an earlier version, whose cases guided its changes. It ran at its own doses, on flat faces, and is fitted to no case, but wasn't built blind to any. Growth counted, self-limited or not, at any temperature that the paper tried, unless one foreign solid stayed favoured. The figures are rev-vdW-DF2's. Its new cases are too few for a pass. Of 6 processes that grew the metal, it grew it in 3, but all of those are just old cases with one more dose. In 6 that grew an oxide or a nitride, it grew no metal, but nothing else either. For 7 precursors, its temperatures of decomposition were a mean 219 K from the published ones (42% of the absolute temperature; +162 K with its sign), or 120 K (23%; +40 K) if their carbon can become graphite, against 85 K for guessing their median. Many of the published ones are only upper bounds, and one is disputed. On the old cases, which are no test of the changes, it grew the metal in 19 of the 24 that did (RPBE in 4, and rev-vdW-DF2 in 2 if every adsorbate crowds every other), and wrongly in 3 of the 11 that didn't. It was off by 78 K (16%; +58 K) in 18 lowest reported temperatures of growth, against 47 K for guessing, and by 267 K (50%; +255 K) in 8 of decomposition, or 126 K (24%; +37 K) with graphite, against 86 K. Temperatures outside 50 to 650 °C count as those ends, and without graphite 9 of the 15 precursors didn't decompose below 650 °C. Most of the processes that grew the metal burn the ligands of Ru, Rh or Ir, and none confirms the model's growth from a chloride, or of a silicide or an aluminide.", "The model also missed our pass mark on published processes for Co, Cu, Ni, Pt, W and four nitrides, with no silicide or aluminide among them. They were listed beforehand, but the model was then changed after runs on closely related cycles, and a few weren't calculated. In rev-vdW-DF2 it grew the metal in 13 of 15 that did (7 if every adsorbate crowds every other, and 4 in RPBE), though two of those were only a Cu precursor's own decomposition. The count stayed at 13 until more of nitrogen's steps were added, which made it 14, but that came after these results had been seen, so the gain is no test. It grew the metal in just 2 of 12 more that had been set aside as poorer tests. It grew a conducting nitride in 2 of 10 that did, and only from 450 °C. Of 28 that gave an oxide, another nitride or nothing, it wrongly grew the conductor in 11 (4 with that crowding), and nothing in 14. With O₂ or O₃ as the only co-reactant, all 12 processes of Co, Cu, Ni and W really gave oxides, but it gave the metal in 7. It was off by a mean 122 K (23% of the absolute temperature; +89 K with its sign) in 11 lowest reported temperatures of growth, most of all on the nitrides, against 79 K for guessing their median. In 11 temperatures of decomposition, many only bounds and none on Cu or Ni, it was off by 264 K (51%; +264 K), or 135 K (26%; +84 K) with graphite, against 66 K. Those figures count as 650 °C the 2 that didn't grow below that, and the 7 that didn't decompose (1 with graphite).", "Against the tabulated enthalpies of 26 whole reactions of 12 precursors (halides, carbonyls and RuO₄), for each molecule of precursor, the mean absolute error was 1.57 eV (47% of the mean size) in rev-vdW-DF2, 1.59 (47%) in r²SCAN+rVV10, 1.94 (57%) in optB88-vdW and 1.76 (52%) in RPBE. Every one was too far uphill in every method, so the methods' spread doesn't show this error. VASP repeated three of them in all but RPBE, and was a further 0.05 to 0.36 eV uphill (2% to 13% of the error). In rev-vdW-DF2, 93 differences between them of over 0.3 eV (5.1 on average) were 15% off, and 95% had the right sign. So rev-vdW-DF2 missed our pass mark (0.5 eV and 15%). For 3 that burn two precursors' ligands, the mean absolute error was 5.53 eV (8.9% of the mean size) in rev-vdW-DF2, 4.46 (7.1%) in r²SCAN+rVV10, 5.67 (9.1%) in optB88-vdW and 4.88 (7.8%) in RPBE. So rev-vdW-DF2 missed our pass mark (the same).", "Against 15 barriers of small molecules on Ru, Rh, Ir and NiAl, derived from measurements (three are those of functionals that match molecular beams, one of them RPBE), the mean absolute error was 0.41 eV (46% of the mean size) in rev-vdW-DF2, 0.50 (55%) in r²SCAN+rVV10, 0.35 (39%) in optB88-vdW and 0.16 (18%) in RPBE. On average rev-vdW-DF2 put the 7 from the gas 0.56 eV (77%) too low, the 5 splittings on the surface 0.29 eV (31%) too low and the 3 recombinations 0.28 eV (22%) too high. In rev-vdW-DF2, 29 differences between them of over 0.2 eV (0.87 on average) were 58% off, and 86% had the right sign. So rev-vdW-DF2 missed our pass mark (0.2 eV and 25%, with differences under 50% off and 85% right in sign). RPBE met it. Trends between faces are barely tested. No measured case had a halogen, a precursor or a large ligand, or was on Mo or a silicide.", "Against 9 binding energies of H, O and small molecules on Ru, Rh and Ir, derived from measurements, the mean absolute error was 0.33 eV (29% of the mean size) in rev-vdW-DF2, 0.49 (43%) in r²SCAN+rVV10, 0.33 (29%) in optB88-vdW and 0.29 (25%) in RPBE. In rev-vdW-DF2, all of them were too strong. RPBE's error is mostly that of NH₃ and two alkanes, which it binds too weakly or not at all. In rev-vdW-DF2, 7 differences between them of over 0.2 eV (0.61 on average) were 25% off, and 100% had the right sign. So rev-vdW-DF2 missed our pass mark (0.2 eV and 25%, with differences under 50% off and 85% right in sign). Trends between faces are barely tested. No measured case had a halogen, a precursor or a large ligand, or was on Mo or a compound."], "this_network": {"fragments": 71, "steps": {"with a saddle": 132, "with no saddle on their lowest proposed path": 3, "with an estimated top": 4, "dropped, since a fragment of theirs falls apart by itself": 1}, "layers": 17}, "how_steps_are_given": "Each functional's list is the reaction energy and the barrier (electronic, in eV), and log10 of the rate constant per second at 200, 300 and 400 °C. All are for the bare face, and count from reactants that lie apart, so crowding changes them. A rate is the constant times each reactant's coverage, and a landing's is for one site at its dose's pressure. The bonds and the prefactor are rev-vdW-DF2's, and the prefactor goes with the electronic barrier at 300 °C. The lists of fastest steps rank only scissions, chosen transfers and desorption, and not additions or most other reverse steps, which may be faster.", "cycle": {"simulation": "rev-vdW-DF2's at 400 °C", "outcome": "self-limited growth, with solid MoO2 favoured", "its last cycle's balance for each Mo atom, to two figures, without traces but with side reactions, which an endless supply of gas can make huge": "Mo(N(CH3)2)4(g) + 9.7e+07 O3(g) → Mo(s) + 6.8 CO2(g) + 1.2 CO(g) + 12 H2(g) + 4 NO(g) + 1.5e+08 O2(g)", "doubt": "For its gases to leave at 400 °C, the model's crowding has to weaken their binding: NO's by at least 1.4 eV. On a real face they may stay, or react in another way.", "route": "One closed route along that cycle's net flows, for one unit of Mo. Others run beside it, so its net reaction needn't be the balance.", "net": {"reaction": "Mo(N(CH3)2)4(g) + 20/3 O3(g) → Mo(s) + 8 CO2(g) + 12 H2(g) + 4 NO(g)", "electronic energy, and free energy at 200, 300 and 400 °C with each gas at 1 bar, in eV": {"rev-vdW-DF2": [-33.74, -45.89, -47.97, -50.06], "r²SCAN+rVV10": [-35.52, -47.68, -49.75, -51.85], "optB88-vdW": [-34.26, -46.41, -48.49, -50.58], "RPBE": [-35.48, -47.64, -49.72, -51.81]}, "agreement": "The functionals agree on the sign at 300 °C, where they differ by up to 1.78 eV, or 4% of its mean size.", "by_other_methods": {"about": "Enthalpy at 298 K, partly from measurement. The gases and the solid's free atoms are in each method, in Gaussians, with rev-vdW-DF2's vibrations. The atoms condense by their elements' measured enthalpies of sublimation (CRC Handbook, 2000), and a compound forms from its elements in rev-vdW-DF2. It has no spin–orbit coupling, whose lowering of a heavy atom would put deposition further downhill. No rate or simulation uses it. Against the tabulated enthalpies of 12 reductions of gaseous halides and oxides by H₂, the mean absolute error was 0.46 eV (20% of the mean size) in ωB97M-V, 0.55 (23%) in ωB97M(2) and 0.35 (15%) in CCSD(T). So ωB97M-V missed our pass mark (0.5 eV and 15%). On the 26 reactions by which the slabs' methods were checked, the mean absolute error was 0.72 eV (21% of the mean size) in ωB97M-V, 0.85 (25%) in ωB97M(2) and 0.32 (9.4%) in CCSD(T). On the 3 that burn ligands, the mean absolute error was 1.68 eV (2.7% of the mean size) in ωB97M-V, 1.68 (2.7%) in ωB97M(2) and 0.32 (2.1%) in CCSD(T) (on the 1 that gave a value). No scored case had Rh or Ir.", "enthalpy_at_25_°C_eV": {"CCSD(T)": -40.28, "ωB97M-V": -41.54, "ωB97M(2)": -41.43}}}, "doses": [{"dose": "Mo(N(CH3)2)4", "sum": "Mo(N(CH3)2)4(g) + 16 O* → Mo(s) + 8 CO2(g) + 12 H2(g) + 4 N*", "steps": [{"step": "Mo(N(CH3)2)4(g) → Mo(N(CH3)2)4*", "rev-vdW-DF2": [-4.01, 0.0, 3.7, 3.6, 3.6], "r²SCAN+rVV10": [-4.4, 0.0, 3.7, 3.6, 3.6], "optB88-vdW": [-3.98, 0.0, 3.7, 3.6, 3.6], "RPBE": [-0.48, 0.0, -0.5, -1.3, -1.8]}, {"step": "Mo(N(CH3)2)4* → Mo(N(CH3)2)3* + N(CH3)2*", "rev-vdW-DF2": [-1.55, 0.05, 12.4, 12.5, 12.6], "r²SCAN+rVV10": [-1.57, 0.05, 12.4, 12.5, 12.5], "optB88-vdW": [-1.57, 0.04, 12.5, 12.6, 12.6], "RPBE": [-2.1, 0.0, 13.0, 13.1, 13.1], "bonds_at_the_saddle": "Mo–N 2.77 Å", "log10_prefactor": 12.9}, {"step": "Mo(N(CH3)2)3* → Mo(N(CH3)2)2* + N(CH3)2*", "rev-vdW-DF2": [-0.82, 0.54, 7.4, 8.4, 9.0], "r²SCAN+rVV10": [-0.87, 0.54, 7.3, 8.3, 9.0], "optB88-vdW": [-0.78, 0.54, 7.3, 8.3, 9.0], "RPBE": [-0.64, 0.5, 7.8, 8.7, 9.3], "bonds_at_the_saddle": "Mo–N 2.90 Å", "log10_prefactor": 13.1}, {"step": "Mo(N(CH3)2)2* → Mo(CH3NCH2)(N(CH3)2)* + H*", "rev-vdW-DF2": [-0.77, 0.82, 5.5, 6.7, 7.5], "r²SCAN+rVV10": [-0.88, 0.84, 5.3, 6.5, 7.4], "optB88-vdW": [-0.64, 0.95, 4.1, 5.6, 6.6], "RPBE": [-0.55, 1.03, 3.3, 4.9, 6.0], "bonds_at_the_saddle": "C–H 1.37 Å", "log10_prefactor": 13.9}, {"step": "Mo(CH3NCH2)(N(CH3)2)* → Mo(N(CH3)2)* + CH3NCH2*", "rev-vdW-DF2": [0.54, 0.98, 2.6, 4.5, 5.8], "r²SCAN+rVV10": [0.56, 1.04, 2.1, 4.0, 5.3], "optB88-vdW": [0.53, 0.95, 2.9, 4.7, 6.0], "RPBE": [0.47, 0.94, 3.2, 4.9, 6.1], "bonds_at_the_saddle": "Mo–N 2.92 Å", "log10_prefactor": 13.1}, {"step": "Mo(N(CH3)2)* → Mo* + N(CH3)2*", "rev-vdW-DF2": [-0.13, 0.48, 7.9, 8.7, 9.4], "r²SCAN+rVV10": [-0.15, 0.46, 8.1, 9.0, 9.5], "optB88-vdW": [-0.12, 0.48, 7.9, 8.7, 9.3], "RPBE": [-0.07, 0.55, 7.1, 8.1, 8.8], "bonds_at_the_saddle": "Mo–N 2.54 Å", "log10_prefactor": 13.0}, {"step": "N(CH3)2* → CH3NCH2* + H*", "times": "3", "rev-vdW-DF2": [-0.8, 0.67, 7.1, 8.1, 8.8], "r²SCAN+rVV10": [-0.91, 0.65, 7.3, 8.3, 8.9], "optB88-vdW": [-0.7, 0.78, 5.9, 7.1, 8.0], "RPBE": [-0.68, 0.76, 6.1, 7.3, 8.1], "bonds_at_the_saddle": "C–H 1.40 Å", "log10_prefactor": 14.0}, {"step": "CH3NCH2* → CH3NCH* + H*", "times": "4", "rev-vdW-DF2": [-0.65, 0.35, 10.7, 11.2, 11.5], "r²SCAN+rVV10": [-0.75, 0.35, 10.7, 11.2, 11.5], "optB88-vdW": [-0.62, 0.38, 10.4, 10.9, 11.3], "RPBE": [-0.59, 0.38, 10.4, 10.9, 11.3], "bonds_at_the_saddle": "C–H 1.55 Å", "log10_prefactor": 14.3}, {"step": "CH3NCH* → CH3N* + CH*", "times": "4", "rev-vdW-DF2": [-1.0, 0.79, 5.2, 6.6, 7.6], "r²SCAN+rVV10": [-1.09, 0.85, 4.6, 6.1, 7.2], "optB88-vdW": [-1.04, 0.75, 5.6, 7.0, 7.9], "RPBE": [-1.05, 0.79, 5.2, 6.6, 7.6], "bonds_at_the_saddle": "C–N 1.96 Å", "log10_prefactor": 13.5}, {"step": "CH3N* → CH2N* + H*", "times": "4", "rev-vdW-DF2": [-0.17, 0.48, 8.4, 9.0, 9.5], "r²SCAN+rVV10": [-0.22, 0.47, 8.4, 9.0, 9.5], "optB88-vdW": [-0.12, 0.54, 7.6, 8.4, 9.0], "RPBE": [-0.05, 0.58, 7.2, 8.1, 8.7], "bonds_at_the_saddle": "C–H 1.56 Å", "log10_prefactor": 13.2}, {"step": "CH2N* → HCN* + H*", "times": "4", "rev-vdW-DF2": [-0.71, 0.38, 10.4, 10.9, 11.2], "r²SCAN+rVV10": [-0.86, 0.31, 11.2, 11.5, 11.8], "optB88-vdW": [-0.62, 0.48, 9.3, 10.0, 10.5], "RPBE": [-0.59, 0.49, 9.3, 9.9, 10.4], "bonds_at_the_saddle": "C–H 1.35 Å", "log10_prefactor": 14.2}, {"step": "HCN* → CN* + H*", "times": "4", "rev-vdW-DF2": [-0.12, 1.12, 2.9, 4.8, 6.1], "r²SCAN+rVV10": [-0.18, 1.14, 2.7, 4.6, 5.9], "optB88-vdW": [-0.11, 1.14, 2.7, 4.6, 5.9], "RPBE": [-0.08, 1.16, 2.5, 4.4, 5.8], "bonds_at_the_saddle": "C–H 1.65 Å", "log10_prefactor": 14.6}, {"step": "CN* → C* + N*", "times": "4", "rev-vdW-DF2": [-0.51, 1.45, -1.8, 0.8, 2.7], "r²SCAN+rVV10": [-0.58, 1.51, -2.5, 0.3, 2.2], "optB88-vdW": [-0.52, 1.43, -1.6, 1.0, 2.8], "RPBE": [-0.43, 1.41, -1.4, 1.2, 3.0], "bonds_at_the_saddle": "C–N 1.88 Å", "log10_prefactor": 13.6}, {"step": "CH* → C* + H*", "times": "4", "rev-vdW-DF2": [-0.01, 1.11, 2.3, 4.2, 5.5], "r²SCAN+rVV10": [-0.03, 1.18, 1.5, 3.5, 4.9], "optB88-vdW": [0.04, 1.17, 1.6, 3.6, 5.0], "RPBE": [0.16, 1.24, 0.9, 3.0, 4.5], "bonds_at_the_saddle": "C–H 1.53 Å", "log10_prefactor": 13.9}, {"step": "C* + O* → CO*", "times": "8", "rev-vdW-DF2": [1.73, 2.56, -13.8, -9.0, -5.7], "r²SCAN+rVV10": [1.88, 2.79, -16.1, -11.0, -7.4], "optB88-vdW": [1.71, 2.54, -13.5, -8.8, -5.5], "RPBE": [1.4, 2.42, -12.3, -7.8, -4.7], "bonds_at_the_saddle": "C–O 1.88 Å", "log10_prefactor": 13.5}, {"step": "CO* + O* → CO2*", "times": "8", "rev-vdW-DF2": [1.47, 1.74, -5.9, -2.7, -0.4], "r²SCAN+rVV10": [1.56, 1.86, -7.2, -3.8, -1.3], "optB88-vdW": [1.51, 1.76, -6.1, -2.8, -0.5], "RPBE": [1.58, 1.77, -6.2, -2.9, -0.6], "bonds_at_the_saddle": "C–O 1.66 Å", "log10_prefactor": 12.6}, {"step": "CO2* → CO2(g)", "times": "8", "rev-vdW-DF2": [1.55, 1.55, 0.1, 3.0, 5.0], "r²SCAN+rVV10": [1.77, 1.77, -2.2, 1.0, 3.3], "optB88-vdW": [1.54, 1.54, 0.2, 3.1, 5.1], "RPBE": [0.58, 0.58, 10.5, 11.6, 12.3], "log10_prefactor": 16.7}, {"step": "2 H* → H2*, with no saddle by assumption", "times": "12", "note": "Many starts of H2* fell apart as they relaxed on the learned potential PET-MAD, so the simulation lets it split and rejoin with no saddle, beside any path that has one. DFT didn't test that.", "reaction_energy_eV": {"rev-vdW-DF2": 1.01, "r²SCAN+rVV10": 1.13, "optB88-vdW": 0.99, "RPBE": 0.95}}, {"step": "H2* → H2(g)", "times": "12", "rev-vdW-DF2": [0.4, 0.4, 10.5, 11.1, 11.6], "r²SCAN+rVV10": [0.49, 0.49, 9.5, 10.3, 10.9], "optB88-vdW": [0.35, 0.35, 11.0, 11.6, 11.9], "RPBE": [0.21, 0.21, 12.6, 12.8, 13.0], "log10_prefactor": 14.7}, {"step": "Mo* → Mo(s)", "reaction_energy_eV": {"rev-vdW-DF2": -1.12, "r²SCAN+rVV10": -1.18, "optB88-vdW": -1.03, "RPBE": -0.99}}]}, {"dose": "O3", "sum": "20/3 O3(g) + 4 N* → 4 NO(g) + 16 O*", "steps": [{"step": "O3(g) → 3 O*", "times": "20/3", "note": "No minimum was found for O3*, whose pieces stand for it.", "rev-vdW-DF2": [-14.06, 0.0, 5.1, 5.0, 5.0], "r²SCAN+rVV10": [-15.0, 0.0, 5.1, 5.0, 5.0], "optB88-vdW": [-14.25, 0.0, 5.1, 5.0, 5.0], "RPBE": [-12.78, 0.0, 5.1, 5.0, 5.0]}, {"step": "N* + O* → NO*", "times": "4", "note": "Its lowest proposed path had no saddle. Any further barrier is the height of a pose on that path over the lowest one.", "rev-vdW-DF2": [3.16, 3.16, -20.5, -14.5, -10.3], "r²SCAN+rVV10": [3.37, 3.37, -22.7, -16.3, -11.9], "optB88-vdW": [3.22, 3.22, -21.1, -15.0, -10.7], "RPBE": [3.12, 3.12, -20.1, -14.2, -10.0], "log10_prefactor": 13.3}, {"step": "NO* → NO(g)", "times": "4", "rev-vdW-DF2": [3.82, 3.82, -23.5, -16.5, -11.5], "r²SCAN+rVV10": [3.96, 3.96, -24.9, -17.7, -12.6], "optB88-vdW": [3.8, 3.8, -23.2, -16.2, -11.4], "RPBE": [2.97, 2.97, -14.3, -8.9, -5.1], "log10_prefactor": 17.2}]}]}, "competing_reactions": {"fastest_steps_of_each_reactant_and_ligand": {"Mo(N(CH3)2)4*": [{"step": "Mo(N(CH3)2)4* → Mo(N(CH3)2)3* + N(CH3)2*", "values": "as above"}, {"step": "Mo(N(CH3)2)4* → Mo(CH3NCH2)(N(CH3)2)3* + H*", "rev-vdW-DF2": [-1.2, 0.39, 10.0, 10.6, 10.9], "r²SCAN+rVV10": [-1.3, 0.44, 9.6, 10.2, 10.6], "optB88-vdW": [-1.07, 0.45, 9.4, 10.0, 10.5], "RPBE": [-1.12, 0.21, 11.9, 12.1, 12.3], "bonds_at_the_saddle": "C–H 1.51 Å", "log10_prefactor": 14.0}, {"step": "Mo(N(CH3)2)4* + O* → Mo(CH3NCH2)(N(CH3)2)3* + OH*", "rev-vdW-DF2": [-0.09, 1.25, 1.9, 3.9, 5.4], "r²SCAN+rVV10": [-0.13, 1.31, 1.2, 3.4, 4.9], "optB88-vdW": [0.04, 1.38, 0.5, 2.8, 4.4], "RPBE": [-0.01, 1.34, 0.9, 3.1, 4.7], "bonds_at_the_saddle": "C–H 1.48 Å, H–O 1.24 Å", "log10_prefactor": 14.9}, {"step": "Mo(N(CH3)2)4* → Mo(N(CH3)2)4(g)", "rev-vdW-DF2": [4.01, 4.01, -20.4, -13.1, -7.9], "r²SCAN+rVV10": [4.4, 4.4, -24.6, -16.5, -10.9], "optB88-vdW": [3.98, 3.98, -20.1, -12.8, -7.7], "RPBE": [0.48, 0.48, 13.0, 13.1, 13.1], "log10_prefactor": 22.2}], "N(CH3)2*": [{"step": "N(CH3)2* → CH3NCH2* + H*", "values": "as above"}]}, "the_precursor_alone": {"about": "One dose and purge of the precursor on the clean face at 400 °C, in rev-vdW-DF2's simulation.", "gases_given_off_less_taken_up_per_nm2": {"H2(g)": 12, "Mo(N(CH3)2)4(g)": -1.0, "N2(g)": 0.11}, "left_on_each_nm2": {"N*": 3.9, "C2*": 3.8, "C*": 0.65}, "one_of_its_routes": "Mo(N(CH3)2)4(g) → Mo(s) + 12 H2(g) + 4 C2* + 4 N*", "steps": [{"step": "Mo(N(CH3)2)4(g) → Mo(N(CH3)2)4*", "values": "as above"}, {"step": "Mo(N(CH3)2)4* → Mo(N(CH3)2)3* + N(CH3)2*", "values": "as above"}, {"step": "Mo(N(CH3)2)3* → Mo(N(CH3)2)2* + N(CH3)2*", "values": "as above"}, {"step": "Mo(N(CH3)2)2* → Mo(CH3NCH2)(N(CH3)2)* + H*", "values": "as above"}, {"step": "Mo(CH3NCH2)(N(CH3)2)* → Mo(N(CH3)2)* + CH3NCH2*", "values": "as above"}, {"step": "Mo(N(CH3)2)* → Mo* + N(CH3)2*", "values": "as above"}, {"step": "N(CH3)2* → CH3NCH2* + H*", "times": "3", "values": "as above"}, {"step": "CH3NCH2* → CH3NCH* + H*", "times": "4", "values": "as above"}, {"step": "CH3NCH* → CH3N* + CH*", "times": "4", "values": "as above"}, {"step": "CH3N* → CH2N* + H*", "times": "4", "values": "as above"}, {"step": "CH2N* → HCN* + H*", "times": "4", "values": "as above"}, {"step": "HCN* → CN* + H*", "times": "4", "values": "as above"}, {"step": "CN* → C* + N*", "times": "4", "values": "as above"}, {"step": "CH* → C* + H*", "times": "4", "values": "as above"}, {"step": "2 C* → C2*", "times": "4", "rev-vdW-DF2": [-0.13, 1.65, -4.3, -1.3, 0.9], "r²SCAN+rVV10": [-0.1, 1.72, -5.0, -1.9, 0.4], "optB88-vdW": [-0.21, 1.57, -3.5, -0.6, 1.4], "RPBE": [-0.35, 1.39, -1.5, 1.1, 2.8], "bonds_at_the_saddle": "C–C 2.06 Å", "log10_prefactor": 13.2}, {"step": "2 H* → H2*, with no saddle by assumption", "times": "12", "values": "as above"}, {"step": "H2* → H2(g)", "times": "12", "values": "as above"}, {"step": "Mo* → Mo(s)", "values": "as above"}]}, "by_thermodynamics": {"about": "Each reactant's most favourable overall reaction by itself or with the film, whatever its rate, among the calculated solids and this network's gases, by rev-vdW-DF2's free energy at 300 °C.", "Mo(N(CH3)2)4": {"reaction": "23 Mo(s) + Mo(N(CH3)2)4(g) → 8 Mo2C(s) + 4 Mo2N(s) + 12 H2(g)", "electronic energy, and free energy at 200, 300 and 400 °C with each gas at 1 bar, in eV": {"rev-vdW-DF2": [-6.61, -15.47, -16.73, -18.03], "r²SCAN+rVV10": [-4.98, -13.84, -15.09, -16.4], "optB88-vdW": [-6.14, -14.99, -16.25, -17.55], "RPBE": [-2.38, -11.24, -12.49, -13.79]}, "agreement": "The functionals agree on the sign at 300 °C, where they differ by up to 4.24 eV, or 28% of its mean size."}, "O3": {"reaction": "3/2 Mo(s) + O3(g) → 3/2 MoO2(s)", "electronic energy, and free energy at 200, 300 and 400 °C with each gas at 1 bar, in eV": {"rev-vdW-DF2": [-10.72, -9.65, -9.43, -9.23], "r²SCAN+rVV10": [-11.53, -10.45, -10.24, -10.03], "optB88-vdW": [-11.21, -10.13, -9.92, -9.71], "RPBE": [-9.26, -8.18, -7.97, -7.76]}, "agreement": "The functionals agree on the sign at 300 °C, where they differ by up to 2.27 eV, or 24% of its mean size."}}, "decomposition_in_the_gas": {"method": "Single points in Gaussian bases in our DFT code, on PBE0-D3(BJ) structures, for the single steps that a search with the learned potential OrbMol-v2 found likeliest. Saddles have transition-state theory's rates, and bonds that break without one a ceiling, from rejoining at every collision. The rates are for 10 Pa of the vapour in 100 Pa of N2, and are forward ones alone, so less is lost where the products rejoin. Surfaces, chains and routes of several steps aren't counted, and can be far faster. Against 5 measured rates of silanes' and aluminium alkyls' eliminations at high pressure, the rates were off by a mean factor of 18.1 in ωB97M-V, 19.8 in PBE0-D3(BJ) and 86.0 in r²SCAN-D4. As free-energy barriers, in ωB97M-V, 8 differences between them of over 0.2 eV (0.68 on average) were 29% off, and 100% had the right sign. So ωB97M-V missed our pass mark (tenfold, with differences under 50% off and 85% right in sign). No transition metal's rate was checked, nor the slowing at low pressure. These rates aren't in the simulation.", "Mo(N(CH3)2)4": {"fastest_at_400_°C": "Mo(N(CH3)2)4 → Mo(N(CH3)2)3(CH3N) + CH3", "log10 of a ceiling on the calculated channels' forward rate per second at 200, 300 and 400 °C": {"ωB97M-V": [-1.0, 2.5, 5.1], "PBE0-D3(BJ)": [0.7, 4.1, 6.2], "r²SCAN-D4": [4.8, 6.6, 6.8], "ωB97M(2)": [0.7, 4.1, 6.2]}}, "O3": {"fastest_at_400_°C": "O3 → O2 + O", "log10 of a ceiling on the calculated channels' forward rate per second at 200, 300 and 400 °C": {"ωB97M-V": [0.5, 1.8, 2.7], "PBE0-D3(BJ)": [0.5, 1.8, 2.7], "r²SCAN-D4": [-1.4, 0.2, 1.4], "ωB97M(2)": [0.3, 1.6, 2.5], "CCSD(T)": [-1.6, 0.1, 1.3]}}}}, "simulated_growth": {"about": "Simulated every 25 °C. Growth is the metal's atoms a nm² in the last cycle, and counts from 0.15. It's unlimited, as in chemical vapour deposition, if it's over 30 or if a dose of the precursor by itself still deposits over a quarter as much after 200 to 1,900 s of it, on the shared steps, which lack any traps or routes that this cycle's add. That deposit may then still be changing, by tenfold or more. What one reactant deposits otherwise is named at about that share, and etching is a net loss of the metal. Such rates assume an endless supply of gas. Self-limited growth needn't be saturated, since the cycle may clear the residues that stop a reactant by itself. A window is where growth is self-limited, the metal's share of the deposit is within 9 at.% of the film's, the precursor doesn't go on depositing with its residues, and no foreign solid is named. One is named only if it's favoured at the end of every dose (in unlimited growth, of the precursor's), among the elements and the incomplete set of compounds, nearly all binary, that were calculated. The face also has to hold over one atom a nm² of each of its foreign elements, even if only in whole ligands, so a solid may be favoured within a window too. Of several, the one that gains most for each of its atoms is named, though another may be more stable. All four functionals put every checked deposition from a halide, a carbonyl or RuO4 too far uphill, by about half of its enthalpy's mean size, so a lack of growth, or etching, may be false even where they agree.", "doubt": "With O2 or O3 alone, all 12 checked published processes of Co, Cu, Ni and W gave oxides, which can't grow in these cycles, so the growth of metallic Mo is probably false. The precursor's carbon has no sink in the model's main runs, so any that stays shuts the face, and limits the growth by assumption. A lack of deposition by the precursor alone, or a window's upper end, is therefore no sign that it's stable. In the other limit, if its carbon can also become graphite with no barrier, which may be too easy, the precursor alone first goes on depositing at 525 °C in rev-vdW-DF2. Only bare C atoms and chains become graphite, so any other fragments can jam the face, and delay that by over 100 K. Near or below the simulated amounts of O*, DFT's layers rebuild the face or react, so their saturation is unsure, and a real face may go on reacting.", "rev-vdW-DF2": {"outcomes": {"50 to 375 °C": "no growth of Mo, with solid MoO2 favoured", "400 °C": "self-limited growth, with solid MoO2 favoured", "425 to 650 °C": "self-limited growth"}, "°C": [100, 150, 200, 250, 300, 350, 400], "Mo in a cycle": [0, 0, 0, 0, 0, 0, 0.15], "Mo from the precursor alone, with no sink for its carbon": [0, 0, 0, 0, 0, 0, 0], "Mo from the precursor alone, if its residues can form solids, and its carbon graphite, with no barrier": [0.0064, 0, 0, 0, 0, 0, 0], "still_changing_in_the_last_cycle": "375 °C", "C left in broken ligands by its first dose": [9.6, 9.5, 8.9, 8.9, 8.8, 8.6, 8.3], "at_375_°C_where_the_cycles_give_no_growth": {"left_on_each_nm2": {"O*": 16, "MoO(N(CH3)2)*": 2.3, "N*": 1.1}, "most_limiting_step": "The face is still slowly filling with C, of which the doses remove less than they bring."}}, "r²SCAN+rVV10": {"outcomes": {"50 to 450 °C": "no growth of Mo, with solid MoO2 favoured", "475 to 500 °C": "no growth of Mo", "525 to 650 °C": "self-limited growth"}, "°C": [100, 150, 200, 250, 300, 350, 400], "Mo in a cycle": [0, 0, 0, 0, 0, 0, 0], "Mo from the precursor alone, with no sink for its carbon": [0, 0, 0, 0, 0, 0, 0], "Mo from the precursor alone, if its residues can form solids, and its carbon graphite, with no barrier": [0, 0, 0, 0, 0, 0, 0], "C left in broken ligands by its first dose": [8.2, 11, 9.1, 8.9, 8.9, 8.8, 8.7], "at_400_°C_where_the_cycles_give_no_growth": {"left_on_each_nm2": {"O*": 15, "MoO(N(CH3)2)*": 2.4, "N*": 0.72}, "most_limiting_step": "The face is still slowly filling with C, of which the doses remove less than they bring."}}, "optB88-vdW": {"outcomes": {"50 to 350 °C": "no growth of Mo, with solid MoO2 favoured", "375 to 400 °C": "self-limited growth, with solid MoO2 favoured", "425 to 650 °C": "self-limited growth"}, "°C": [100, 150, 200, 250, 300, 350, 400], "Mo in a cycle": [0, 0, 0, 0, 0, 0, 0.19], "Mo from the precursor alone, with no sink for its carbon": [0, 0, 0, 0, 0, 0, 0], "Mo from the precursor alone, if its residues can form solids, and its carbon graphite, with no barrier": [0.027, 0, 0, 0, 0, 0, 0], "C left in broken ligands by its first dose": [10, 9.2, 8.9, 8.9, 8.8, 8.6, 8.1], "at_350_°C_where_the_cycles_give_no_growth": {"left_on_each_nm2": {"O*": 16, "MoO(N(CH3)2)*": 2.6, "N*": 0.074}, "most_limiting_step": "The face is still slowly filling with C, of which the doses remove less than they bring."}}, "RPBE": {"outcomes": {"50 to 475 °C": "no growth of Mo, with solid Mo4O11 favoured", "500 to 650 °C": "no growth of Mo"}, "°C": [100, 150, 200, 250, 300, 350, 400], "Mo in a cycle": [0, 0, 0, 0, 0, 0, 0], "Mo from the precursor alone, with no sink for its carbon": [0, 0, 0, 0, 0, 0, 0], "Mo from the precursor alone, if its residues can form solids, and its carbon graphite, with no barrier": [0, 0, 0, 0, 0, 0, 0], "still_changing_in_the_last_cycle": "475 °C", "C left in broken ligands by its first dose": [2.9, 2.5, 2.5, 2.6, 2.0, 1.5, 1.1], "at_400_°C_where_the_cycles_give_no_growth": {"left_on_each_nm2": {"O*": 14, "N*": 3.6}, "most_limiting_step": "NO* → NO(g), in the dose and purge of O3. Its barrier on the bare face is 2.97 eV. Made ten times faster both ways, it raises the growth a few cycles later from 4e-08 to 6.2e-08, the most of 2 tried that pile up no residue. Over the last 20 of 200 more cycles the mean growth is 1.1e-07 with that haste, and 3.9e-08 without."}}, "rev-vdW-DF2, if every adsorbate crowds every other": {"50 °C": "no growth of Mo, with solid MoO2 favoured", "75 to 275 °C": "no growth of Mo, with solid C favoured", "300 to 650 °C": "no growth of Mo, with solid MoO2 favoured"}}, "one_simulated_cycle": {"about": "Cycle 10 of rev-vdW-DF2's simulation at 400 °C, on each nm². Only the largest amounts are given.", "doses": [{"dose": "Mo(N(CH3)2)4", "gases_given_off_less_taken_up": {"H2(g)": 1.8, "CO2(g)": 0.5, "CO(g)": 0.17, "Mo(N(CH3)2)4(g)": -0.15}, "left_after_its_purge": {"O*": 14, "N*": 7.6, "C*": 0.23, "C2*": 0.15}}, {"dose": "O3", "gases_given_off_less_taken_up": {"O2(g)": 22000000, "O3(g)": -15000000, "NO(g)": 0.6, "CO2(g)": 0.53}, "left_after_its_purge": {"O*": 15, "N*": 7.0}}]}, "simulated_window_up_to_400_°C": {"rev-vdW-DF2": "none", "r²SCAN+rVV10": "none", "optB88-vdW": "none", "RPBE": "none", "agreement": "No functional has one.", "rev-vdW-DF2, if every adsorbate crowds every other": "none", "self-limited growth, without the window's other conditions": {"rev-vdW-DF2": "400 °C", "r²SCAN+rVV10": "none", "optB88-vdW": "375 to 400 °C", "RPBE": "none"}}}